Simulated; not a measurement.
{"formula": "La2Ti2O7", "space_group": "P2_1", "property": "piezoelectric response", "method": {"name": "r²SCAN, from the Berry phases and stresses of strained cells, the Born charges and the vibrations at Γ, at 0 K", "program": "dft", "known_error": "In our tests of r²SCAN on three crystals like wurtzite, d₃₃ was 2 to 20% from the measured one, and a soft crystal's coefficients, or those whose electrons' and atoms' parts largely cancel, can be much further off."}, "notes": ["The coefficients are the independent ones of one domain, in Voigt's notation, with x along a and y in the plane of a and b. e is for a held strain, and d for a free crystal.", "The remaining notes are on the crystal's structure and ground state.", "In a wide-gap oxide of Ti, V, Nb, Ta, Mo or W, the gap in r²SCAN is typically 0 to 15% below the measured edge of absorption, by our tests."], "structure": {"cell": {"a": 7.784, "b": 5.563, "c": 13.08, "beta": 98.58}, "sites": [["La", "2a", 0.1475, 0, 0.0819], ["La", "2a", 0.2267, 0.5901, 0.4026], ["La", "2a", 0.2792, 0.0959, 0.6148], ["La", "2a", 0.3504, 0.5433, 0.8892], ["Ti", "2a", 0.0319, 0.5842, 0.6193], ["Ti", "2a", 0.0774, 0.0534, 0.8225], ["Ti", "2a", 0.417, 0.5491, 0.1741], ["Ti", "2a", 0.4725, 0.0855, 0.379], ["O", "2a", 0.0333, 0.3305, 0.5177], ["O", "2a", 0.0297, 0.8954, 0.686], ["O", "2a", 0.0864, 0.7928, 0.9076], ["O", "2a", 0.1033, 0.3856, 0.7265], ["O", "2a", 0.1217, 0.2734, 0.9303], ["O", "2a", 0.1741, 0.6318, 0.1952], ["O", "2a", 0.2233, 0.0504, 0.3925], ["O", "2a", 0.2733, 0.6607, 0.5932], ["O", "2a", 0.3273, 0.0209, 0.8083], ["O", "2a", 0.3835, 0.278, 0.1028], ["O", "2a", 0.4033, 0.7633, 0.0611], ["O", "2a", 0.4381, 0.3998, 0.3154], ["O", "2a", 0.4761, 0.3298, 0.5197], ["O", "2a", 0.4897, 0.8915, 0.2705]], "relaxed_in": "r²SCAN", "starting_structure": "a measured one from the Crystallography Open Database"}, "values": {"largest_longitudinal_e_C_per_m2": 4.24, "largest_longitudinal_d_pC_per_N": 21.7, "largest_shear_d_pC_per_N": 21.3, "size_of_hydrostatic_d_pC_per_N": 12.3, "largest_longitudinal_g_mV_m_per_N": 39.7, "largest_thickness_coupling_k2_percent": 14.3, "largest_shear_thickness_coupling_k2_percent": 5.3, "largest_clamped_film_e31f_C_per_m2": 1.31, "largest_harvesting_figure_GPa": 3.2, "e_C_per_m2": {"e14": -0.19, "e16": -1.0, "e21": -1.49, "e22": -4.24, "e23": 0.0, "e25": -0.06, "e34": -0.16, "e36": -0.07}, "d_pC_per_N": {"d14": -4.4, "d16": -8.3, "d21": 2.8, "d22": -21.7, "d23": 6.7, "d25": -0.9, "d34": -3.9, "d36": -0.6}, "elastic_constants_GPa": {"C11": 312, "C12": 144, "C13": 113, "C22": 236, "C23": 71.7, "C33": 186, "C44": 40.4, "C55": 79.2, "C66": 121, "C15": 0.6, "C25": 0.0, "C35": 0.4, "C46": 1.0}}, "ground_state": {"method": "r²SCAN", "program": "dft", "energy_above_hull_meV_per_atom": 0, "magnetic_order": "none"}, "notes_on_the_results": {"notes": ["The longitudinal e is largest in size along b, at −4.24 C/m². Of that, −0.14 comes from the electrons with the atoms held, and −4.10 from the atoms' shifts.", "A plate's most nearly longitudinal thickness vibration has a coupling k² of up to 14.3%, with the plate's normal along b. Along it, the static permittivity with the cell held is 51.9, and the stiffness against stretching is 236 GPa. A shear thickness vibration's k² is up to 5.3%, with the normal along (x, y, z) = (−0.08, 0.66, 0.75).", "In a film that its substrate holds in the plane, the transverse coefficient e₃₁,f, which is the charge on its faces for a stretch in the plane, is up to 1.31 C/m² in size, with the film's normal along b. The harvesting figure e₃₁,f²/ε is up to 3.2 GPa, with the normal along b, where the film's relative permittivity is 60.5.", "In size, the largest longitudinal d is 21.7 pC/N, along b. The largest voltage coefficient g of a plate with electrodes on its faces, which is d over the free crystal's permittivity, both along its normal, is 39.7 mV m/N, along b. The largest shear coefficient of any cut is 21.3 pC/N in size, with the field along (x, y, z) = (−0.13, 0.80, 0.58), and the shear in a plane that contains the field. The hydrostatic coefficient, which is the polarisation that an equal pressure on all sides gives, is 12.3 pC/N in size. For a field along the polar axis, in whichever sense gives the larger result, the least of the three principal strain coefficients is −6.7 pC/N."]}, "run_times": {"this_property": ["r²SCAN DFPT Γ-point phonons, permittivity and Born charges with their ground state (44 atoms, 18 k-points, 6×6×6 k-mesh for the field's response in a reduced basis): 2.8 h on 16 vCPUs (AMD EPYC).", "r²SCAN single point with Berry-phase polarisation, 9 runs (44 atoms, 40 k-points): 74 s to 4.4 min each on 16 vCPUs, summing to 22 min.", "Together these used 50 vCPU-hours."]}}